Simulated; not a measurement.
{"formula": "FrAtBr2", "space_group": "R-3m", "property": "spin–orbit splittings at the band edges", "method": {"name": "r²SCAN with spin–orbit coupling", "program": "dft", "known_error": "In our tests on 11 semiconductors with no atom heavier than tellurium, r²SCAN's split-off energies were typically 5% under the measured ones (in Carrier and Wei, arXiv:cond-mat/0403409), while its gaps are usually too narrow, and its spin splittings have had only one test against measurement (Sakano et al., arXiv:1205.3005)."}, "notes": ["The bands, and so the gap, were made self-consistent with spin–orbit coupling, with no atom moved.", "The crystal has an inversion, which with time reversal keeps every level twofold, so no band's spins are split.", "Coordinates of k are in the reciprocal axes of the conventional cell.", "The remaining notes are on the crystal's structure and ground state.", "Nearly all the compounds of At and Fr from which the hull is built are copies of like elements' compounds, so a missing competing phase is likelier than usual.", "Spin–orbit coupling, left out unless a result names it, is strong in At. In our r²SCAN tests it raised four astatides' formation energies by 0.2 eV per At atom, lowered KAtF₄'s by as much, and narrowed the astatides' gaps by up to 0.9 eV.", "The gap of a halide in r²SCAN+rVV10 is typically 25 to 35% too narrow, by our tests.", "With spin–orbit coupling a gap in r²SCAN+rVV10 is usually too narrow, so it needn't be nearer the real one than the gap without."], "values": {"r²SCAN_gap_without_the_coupling_eV": 1.95, "r²SCAN_gap_with_the_coupling_eV": 1.58, "valence_top_at": "zone-boundary point k = (0, 0, 1.5)", "conduction_bottom_at": "near k = (0.01, 0, 0.63)", "valence_spin_splitting_meV": 0, "valence_spin_splitting_coefficient_α_eV_Å": 0, "conduction_spin_splitting_meV": 0, "conduction_spin_splitting_coefficient_α_eV_Å": 0}, "structure": {"cell": {"a": 6.559, "c": 13.097}, "sites": [["Fr", "3a", 0, 0, 0], ["At", "3b", 0, 0, 0.5], ["Br", "6c", 0, 0, 0.2877]], "relaxed_in": "r²SCAN+rVV10", "starting_structure": "a guess, made by putting other elements into another crystal's structure, with its cell estimated from like compounds, by learned potentials and a fit to DFT's volumes"}, "ground_state": {"method": "r²SCAN+rVV10", "program": "dft", "energy_above_hull_meV_per_atom": 0, "magnetic_order": "none"}, "notes_on_the_results": {"notes": ["Without the coupling, neither edge is a threefold level that lies clear of the other bands, so no split-off energy is given."]}, "run_times": {"this_property": ["r²SCAN single point, 2 runs (4 atoms): 6 s (4×4×4 k-mesh) and 11 s (7×7×7 k-mesh) on 4 vCPUs (Intel Xeon).", "r²SCAN single point with band energies, 3 runs (4 atoms, 4×4×4 k-mesh): from 7 s (bands at 11 k-points) to 12 s (bands at 62 k-points) on 4 vCPUs (Intel Xeon), summing to 28 s.", "r²SCAN+SOC single point with band energies (4 atoms, 4×4×4 k-mesh, with a search for the band edges over many further k-points): 39 s on 16 vCPUs (Intel Xeon).", "Together these used 13 vCPU-minutes."]}}